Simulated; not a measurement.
{"formula": "Cs2KPtO2", "space_group": "Pnnm", "property": "Bader charges", "method": {"name": "r²SCAN+rVV10, with Bader's analysis of the density", "program": "our DFT code", "known_error": "In our tests on over 100 crystals, our DFT code's and VASP's mean charges of an element differed by 0.01 e in the median, and by about 0.3 e at most, in perchlorates, where our DFT code's match a calculation with all the electrons."}, "notes": ["A Bader charge is not an oxidation state: in a salt it's usually smaller, and in an alloy it also counts how the atoms share the space.", "Our own script averages the atoms' charges, and gives any maximum of the density on a bond between two like atoms of a non-metal or metalloid to those atoms.", "The values leave out spin–orbit coupling.", "The remaining notes are on the crystal's structure and ground state.", "Without a U, the gap in r²SCAN+rVV10 of a compound with moments on an open d shell can be several times too narrow.", "The magnetic orders were compared without spin–orbit coupling, which is strong on Pt, and can change which is lowest.", "r²SCAN+rVV10 can choose the wrong magnetic order, or give one to a crystal that really has none."], "caution": "The crystal's structure or ground state is in some doubt; see the notes after the results.", "structure": {"cell": {"a": 6.288, "b": 11.185, "c": 4.281}, "sites": [["Cs", "4g", 0.3821, 0.2458, 0], ["K", "2a", 0, 0, 0], ["Pt", "2c", 0, 0.5, 0], ["O", "4g", 0.2618, 0.5923, 0]], "relaxed_in": "r²SCAN+rVV10", "starting_structure": "a calculated one from the Alexandria database"}, "values": {"mean_charges_e": {"Cs": 0.75, "K": 0.83, "Pt": 0.02, "O": -1.18}, "mean_basin_volumes_Å3": {"Cs": 33.4, "K": 20.3, "Pt": 32.2, "O": 15.7}}, "ground_state": {"method": "r²SCAN+rVV10", "program": "our DFT code", "energy_above_hull_meV_per_atom": 55, "magnetic_order": "ferromagnetic", "kind_of_order_is_decided_in_this_method": false}, "notes_on_the_results": {"notes": ["The remaining notes are on the crystal's structure and ground state.", "The magnetic order is undecided, since the lowest states are too close to rank with confidence.", "The gap depends on the order: in r²SCAN+rVV10 and on the same k-points, another state, with opposed spins and no net moment, has a gap that is 0.10 eV wider."]}, "run_times": {"this_property": ["Our DFT code, r²SCAN+rVV10 single point with Bader charges (12 atoms, 120 k-points, spin-polarised): 30 s on 16 vCPUs (Intel Xeon)."]}}